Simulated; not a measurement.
{"property": "migration barrier of a dopant or an impurity", "host": "Cu2O", "host_structure": "cuprite", "guest": "Cl", "defect": "interstitial Cl", "charge": 1, "unpaired_electrons": 0, "choice_of_charge": "A rough first look in r²SCAN tried the charges +1 and −1. This one was taken as the lowest of those over part of the gap. It needn't be the stable one at a given Fermi level.", "definition": "The highest point of the lowest path that was found on which the guest can travel without end in at least one direction, counted from the defect's lowest form (a form is a relaxed local minimum), at a fixed charge and spin. As for diffusion in equilibrium, the path needn't pass through that form, though a guest that starts there has to get out of it first. The guest may take a host atom's site while that atom stays beside it (within 3.3 Å for the lowest form, unless the path has a lower one, and about 4.7 Å on the way, or 0.3 Å more in the larger cell). It leaves out the energy to form the defect, and any trapping at others.", "method": "Plane-wave PAW DFT in our DFT code, on the host's r²SCAN lattice, with the supercell fixed and all atoms free. Forms were relaxed from many starts and joined by climbing-image elastic bands, in r²SCAN at 420 eV, in 96 sites with one mean-value k-point. The search then went on from its low forms and hops in 192 sites with one mean-value k-point. In all it took 138 relaxations and 126 bands in r²SCAN. r²SCAN's barrier is from single points on the deciding structures, at 520 eV with 2×2×2 k-points. HSE06's adds to each of those the change from r²SCAN to HSE06 in the 96-site cell, where both relaxed the forms and the bands. HSE06 had no search of its own. The barrier has no spin polarisation. Single points at 420 eV, with the searches' k-points, then tested the lowest form and the highest saddle against r²SCAN's triplet and, if that lay under 2.5 eV above, against a start with opposite spins. Warnings about magnetism can come from those. A charged cell has a uniform background, and no correction, which would nearly cancel in a barrier. There is no zero-point, thermal, spin–orbit or added dispersion term.", "known_errors": "Against measured barriers of interstitials, r²SCAN missed 13 in covalent semiconductors, mostly silicon, by 0.11 eV on average (at worst 0.75 too low); 5 of H, Li and He in TiO₂, SnO₂ and In₂O₃ by 0.42 eV on average (at worst 1.15 too low); and 10 loosely measured ones, most in nitrides, by 0.43 eV on average (at worst 1.15 too low). HSE06 did about as well. None was of a halogen or in HfO₂, ZrO₂ or Al₂O₃, and a measured barrier can include trapping or be along a harder direction. The search can miss a lower form or path. A second one, with other random starts and twice the effort, moved 3 of 97 barriers by over 0.1 eV. VASP, on the same structures, came within 0.02 eV of 18 r²SCAN barriers of closed-shell defects in hosts with a gap, on average, and 0.11 at worst.", "doubts": ["Some of these results are doubtful; see the notes after them."], "migration_barrier_eV": {"r2SCAN": null, "HSE06": null}, "why_null": {"r2SCAN": "In r²SCAN, at the lowest form, holes have spread into the host's valence band, so the defect doesn't hold this charge there.", "HSE06": "In the smaller cell the highest point of its hop was an end that had to be held in place, so HSE06's change wasn't taken at a saddle. In r²SCAN, at the lowest form, holes have spread into the host's valence band, so the defect doesn't hold this charge there."}, "path": {"about": "Structures and energies here are r²SCAN's as relaxed, before the final single points, and energies count from form A. A letter stands for all of a form's copies by symmetry, and a hop may be taken either way. Up to five of the lowest forms are listed, with those on the path. Other atoms than those named may lie well off their sites.", "forms": {"A": {"r2SCAN_energy_eV": 0.0, "is": "Cl between the sites. Nearest to the guest are 4 Cu at 2.29 to 2.30 Å and 2 O at 2.75 Å."}, "B": {"r2SCAN_energy_eV": 0.1, "is": "Cl between the sites. Nearest to the guest are 3 Cu at 2.22 to 2.40 Å and 1 Cu at 2.71 Å."}}, "hops": [{"hop": 1, "between": ["A", "A"], "largest_moves": "Cl by 3.0 Å", "r2SCAN_energies_along_it_eV": [0.0, 0.05, 0.14, 0.22, 0.24, 0.22, 0.17, 0.11, 0.02, 0.0], "is_the_highest": true}], "a_sequence_of_hops_that_repeats": [1], "at_the_highest_saddle": "Nearest to the guest are 4 Cu at 2.22 to 2.49 Å and 2 O at 2.73 Å."}, "other_spins_with_energies_over_this_lowest_form": [{"unpaired_electrons": 2, "lowest_form_eV": {"r2SCAN_in_the_smaller_cell": 0.04}, "top_of_its_path_eV": {"r2SCAN_in_the_smaller_cell": 0.1}}], "r2SCAN_as_relaxed_by_sites_in_the_supercell_eV": {"96": 0.14, "192": 0.11}, "structures": {"about": "The cells are the host's r²SCAN ones. The atoms are those within 4.5 Å of the guest, in Å from it, as r²SCAN relaxed them. The saddle needn't lie beside the lowest form.", "space_group": "Pn-3m (224)", "conventional_cell_ang": [[4.246, 0.0, 0.0], [0.0, 4.246, 0.0], [0.0, 0.0, 4.246]], "supercell_ang": [[8.491, 8.491, 8.491], [-8.491, 8.491, -8.491], [-8.491, 8.491, 8.491]], "lowest_form": ["Cl 0.00 0.00 0.00", "Cu 1.13 1.64 -1.13", "Cu 1.13 -1.64 1.14", "Cu -1.14 -1.64 -1.13", "Cu -1.14 1.64 1.13", "O 0.00 2.75 0.00", "O 0.00 -2.75 0.00", "O 2.09 0.24 -2.09", "O 2.08 -0.24 2.09", "O -2.09 -0.24 -2.08", "O -2.09 0.24 2.09", "Cu 1.11 -0.94 -3.13", "Cu 3.13 -0.94 -1.11", "Cu -1.12 0.94 -3.13", "Cu 3.13 0.94 1.12", "Cu 1.11 0.94 3.14", "Cu -1.12 -0.94 3.14", "Cu -3.14 0.94 -1.11", "Cu -3.14 -0.94 1.12", "Cu 1.13 -3.57 -1.13", "Cu 1.13 3.57 1.14", "Cu -1.14 3.57 -1.13", "Cu -1.14 -3.57 1.14"], "highest_saddle": ["Cl 0.00 0.00 0.00", "Cu -1.73 -1.00 -0.96", "Cu 1.55 1.55 -0.69", "Cu 1.54 -0.71 1.56", "Cu -1.60 1.34 1.37", "O -2.71 0.21 0.24", "O 2.66 0.40 0.42", "O -0.35 -1.98 -1.95", "O 0.15 2.38 -1.77", "O 0.15 -1.79 2.39", "Cu 0.84 -0.93 -2.91", "Cu 0.84 -2.94 -0.90", "O -0.20 2.27 2.29", "Cu -1.00 1.38 -2.82", "Cu -1.01 -2.85 1.39", "Cu 3.47 -0.76 -0.73", "Cu -1.04 3.41 -0.81", "Cu -1.04 -0.83 3.42", "Cu 0.93 3.39 1.35", "Cu 0.92 1.32 3.41", "Cu -3.58 1.36 -0.83", "Cu -3.58 -0.87 1.40", "Cu 3.51 1.51 1.53", "O 2.05 0.20 -3.75", "O 2.05 -3.78 0.23", "O -2.19 0.32 -3.79", "O -2.20 -3.83 0.34", "Cu 3.18 1.31 -2.79", "Cu 3.18 -2.82 1.34", "Cu -1.31 -3.05 -3.02"]}, "notes_on_the_results": {"doubts": ["The lowest form's or the saddle's largest moves, in the smaller cell and then in HSE06, add up to over 0.8 Å, so HSE06's value is less sure.", "At the lowest form the closed shell isn't the lowest electronic state. With opposite spins free to part, and no net moment, a single point is lower in HSE06, on r²SCAN's structure in the smaller cell, by 0.29 eV. At the highest saddle the closed shell isn't the lowest electronic state. With opposite spins free to part, and no net moment, a single point is lower in r²SCAN by 0.05 eV; in HSE06, on r²SCAN's structure in the smaller cell, by 0.43 eV. In r²SCAN a state with two unpaired electrons is 0.07 eV lower than the closed shell. The barrier as calculated is the closed shell's, and the falls at the two places would partly cancel in it."]}, "warnings_in_any_run_including_those_set_aside": {"cutoff_below_recommended": "The cutoff of 420 eV is below the recommended 500 eV.", "barrier_in_doubt": "The path is highest at an end point, so it has no barrier, to the accuracy of force_tolerance.", "neb_end_point": "The last end point has a residual force of 0.336 eV/Å, so the barrier from this end point is underestimated.", "lost_moment": "At image 1 and image 2 and image 3 and image 4: An atom or the cell lost its initial magnetic moment.", "changed_spin": "The magnetic moment of an atom or the cell changed by 0.2 Bohr magnetons between two SCF runs.", "neb_electronic_states": "The barrier may be based on energies from two different electronic states.", "gap_may_close": "The band gap may be spurious or overestimated because this calculation uses exact exchange with too few k-points.", "changed_order": "The magnetic order differs from the initial order or from that of an earlier SCF run."}, "run_times": ["a first look at one charge, with several r²SCAN relaxations side by side, in our DFT code (97 atoms): 593 s on 16 vCPUs (AMD EPYC).", "a stretch of the search, which is many r²SCAN relaxations and elastic bands, in our DFT code, 10 runs (97 to 193 atoms): 537 to 6,818 s each on 16 vCPUs (AMD EPYC).", "r²SCAN single point, in our DFT code, 6 runs (97 atoms): 24 to 48 s each on 16 vCPUs (AMD EPYC).", "r²SCAN single point, at the higher cutoff and on the finer mesh, in our DFT code, 10 runs (193 atoms): 273 to 666 s each on 16 vCPUs (AMD EPYC).", "relaxations in r²SCAN and then in HSE06, in our DFT code, 4 runs (97 atoms): 258 to 739 s each on 16 vCPUs (AMD EPYC).", "elastic bands in r²SCAN and then in HSE06, with their ends' relaxations, in our DFT code, 6 runs (97 atoms): 1,245 to 5,535 s each on 16 vCPUs (AMD EPYC).", "HSE06 single point, in our DFT code, 2 runs (97 atoms): 179 to 326 s each on 16 vCPUs (AMD EPYC).", "r²SCAN single points that test a closed shell against spin-polarised states, in our DFT code (193 atoms): 1,145 s on 16 vCPUs (AMD EPYC).", "r²SCAN and HSE06 single points that test a closed shell against spin-polarised states, in our DFT code, 2 runs (97 atoms): 1,210 to 1,313 s each on 16 vCPUs (AMD EPYC).", "a stretch of the search, which is many r²SCAN relaxations and elastic bands, in our DFT code, 4 runs (193 atoms): 6,047 to 8,162 s each on 32 vCPUs (AMD EPYC).", "elastic bands in r²SCAN and then in HSE06, with their ends' relaxations, in our DFT code, 2 runs (97 atoms): 3,569 to 4,366 s each on 32 vCPUs (AMD EPYC)."]}